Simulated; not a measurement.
{"formula": "Mg2Pd4Pt3", "space_group": "C2/m", "property": "optical response and colour of a metal", "method": {"name": "r²SCAN", "program": "dft", "known_error": "In our tests on 21 metals, its reflectance near 633 nm missed the measured one by 4 percentage points in the median, but by 19 to 28 in copper, TiN and AuAl₂, and in an earlier test by 38 in VN."}, "notes": ["The spectrum is that of independent particles, without local fields or spin–orbit coupling. The free electrons' damping isn't calculated, but taken as 0.1 eV. The transitions between bands are smeared by 0.1 eV, and their lifetimes, which would smooth peaks and dips, are left out.", "A reflectance is a flat surface's at normal incidence, and the colour is that of its mirror reflection in daylight. They and ε are means over polarisations. The film is free-standing and has that mean ε, and the sunlight is AM1.5G. The sphere is far smaller than the wavelength, and a value for a range is a mean over photon energy.", "The lowest plasmon is taken as the first energy at which ε₁ rises through zero with an ε₂ under 2, or under 5 if that zero is sharp."], "structure": {"cell": {"a": 8.658, "b": 3.984, "c": 8.306, "beta": 106.79}, "sites": [["Mg", "4i", 0.3344, 0, 0.7798], ["Pd", "4i", 0.0034, 0, 0.667], ["Pd", "4i", 0.3332, 0, 0.1095], ["Pt", "2a", 0, 0, 0], ["Pt", "4i", 0.3335, 0, 0.4494]], "relaxed_in": "r²SCAN", "starting_structure": "a calculated one from the Alexandria database"}, "values": {"unscreened_plasma_energy_of_free_electrons_eV": 3.18, "least_unscreened_plasma_energy_over_polarisations_eV": 2.81, "polarisation_of_plasmon_and_onset": "in the direction in which the crystal conducts best", "lowest_plasmon_eV": null, "interband_onset_eV": null, "reflectance_percent": {"450 nm": 59, "550 nm": 62, "633 nm": 64, "650 nm": 64}, "permittivity_at_633_nm": {"ε1": -7.9, "ε2": 26}, "interband_ε2": {"0.5 eV": 70, "0.75 eV": 52, "1 eV": 45, "1.25 eV": 41, "1.5 eV": 36, "2 eV": 25, "3 eV": 13, "5 eV": 5.3}, "plasmonic_quality_−ε1/ε2_at_633_nm": 0.3, "colour_CIELAB": {"L*": 83, "a*": 0, "b*": 3, "C*": 3}, "sunlight_absorbed_by_an_opaque_piece_percent": 36, "daylight_through_a_10_nm_film_percent": 19, "width_of_hyperbolic_range_eV": 0.0, "absorption_of_a_small_sphere_in_water_um2_per_um3": {"400 to 700 nm": 14, "700 to 1350 nm": 3.7}, "mean_interband_ε2_from_800_to_2500_nm": 47}, "ground_state": {"method": "r²SCAN", "program": "dft", "energy_above_hull_meV_per_atom": 36, "magnetic_order": "none"}, "notes_on_the_results": {"notes": ["The free electrons' plasma energy is 3.18 eV (3.7 along c, 2.9 along b and 2.8 perpendicular to the bc plane). The plasmon is given for light polarised in the direction in which the crystal conducts best. That polarisation's ε₁ first rises through zero at 7.45 eV, but with an ε₂ of 3.0 that is too damped to count as a plasmon. With such a loss a zero counts only if its width is under a fifth of its energy, and this one's width is more than that energy. That polarisation has no plasmon up to 24 eV.", "For light polarised in the direction in which the crystal conducts best, the ε₂ of the transitions between bands is already over 1 at 0.3 eV, the lowest energy that is looked at, so no onset is given.", "At 633 nm, depending on the polarisation, the reflectance runs from 62 to 67%, a contrast of 5 points.", "The absorption of a small sphere of it in water has no strong, clear peak between 0.5 and 5 eV, but rises to 94 μm² per μm³ by 5 eV. The sphere's plasmon needs ε₁ near −3.5 and a small ε₂.", "From 0.59 eV to 1.67 eV, ε₁ is negative for one polarisation and positive for another, and that is the widest of several such stretches. But to count as hyperbolic it has to be larger in size than ε₂ in both, and no such range is 0.05 eV wide. Within that stretch it comes nearest at 1.03 eV, where ε is −8.5 + 40i along c and 8.7 + 41i perpendicular to the bc plane."]}, "run_times": {"this_property": ["r²SCAN single point with independent-particle optics (9 atoms, 480 k-points, 240-point k-mesh for the optics, 151 bands, k·p interpolation between the k-points): 3.0 min on 4 vCPUs (AMD EPYC)."]}}